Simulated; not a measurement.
{"formula": "HfZr2Al", "space_group": "P4/mmm", "property": "optical response and colour of a metal", "method": {"name": "r²SCAN", "program": "dft", "known_error": "In our tests on 21 metals, its reflectance near 633 nm missed the measured one by 4 percentage points in the median, but by 19 to 28 in copper, TiN and AuAl₂, and in an earlier test by 38 in VN."}, "notes": ["The spectrum is that of independent particles, without local fields or spin–orbit coupling. The free electrons' damping isn't calculated, but taken as 0.1 eV. The transitions between bands are smeared by 0.1 eV, and their lifetimes, which would smooth peaks and dips, are left out.", "A reflectance is a flat surface's at normal incidence, and the colour is that of its mirror reflection in daylight. They and ε are means over polarisations. The film is free-standing and has that mean ε, and the sunlight is AM1.5G. The sphere is far smaller than the wavelength, and a value for a range is a mean over photon energy. The dip is the lowest clear local minimum from 390 to 750 nm, and its place is only rough.", "The lowest plasmon is taken as the first energy at which ε₁ rises through zero with an ε₂ under 2, or under 5 if that zero is sharp. The strongest peak of energy loss can lie far higher. Over 8 eV ε₁ often grazes zero, so the plasmon can be many eV wide, and another zero could have counted. Its energy hasn't been tested against measurement."], "caution": "The crystal's structure or ground state is in some doubt; see the notes after the results.", "values": {"unscreened_plasma_energy_of_free_electrons_eV": 4.59, "least_unscreened_plasma_energy_over_polarisations_eV": 4.15, "polarisation_of_plasmon_and_onset": "across c", "lowest_plasmon_eV": 16.37, "interband_onset_eV": null, "reflectance_percent": {"450 nm": 45, "550 nm": 56, "633 nm": 60, "650 nm": 59}, "permittivity_at_633_nm": {"ε1": -4.0, "ε2": 23}, "dip_in_reflectance": {"wavelength_nm": 460, "reflectance_percent": 43}, "interband_ε2": {"0.5 eV": 31, "0.75 eV": 43, "1 eV": 35, "1.25 eV": 34, "1.5 eV": 29, "2 eV": 23, "3 eV": 18, "5 eV": 11}, "plasmonic_quality_−ε1/ε2_at_633_nm": 0.17, "colour_CIELAB": {"L*": 80, "a*": 2, "b*": 10, "C*": 10}, "sunlight_absorbed_by_an_opaque_piece_percent": 41, "daylight_through_a_10_nm_film_percent": 26, "width_of_hyperbolic_range_eV": 0.0, "absorption_of_a_small_sphere_in_water_um2_per_um3": {"400 to 700 nm": 15, "700 to 1350 nm": 4.8}, "mean_interband_ε2_from_800_to_2500_nm": 35}, "structure": {"cell": {"a": 3.151, "c": 8.562}, "sites": [["Hf", "1a", 0, 0, 0], ["Zr", "2h", 0.5, 0.5, 0.2649], ["Al", "1b", 0, 0, 0.5]], "relaxed_in": "r²SCAN", "starting_structure": "a calculated one from the Alexandria database"}, "ground_state": {"method": "r²SCAN", "program": "dft", "energy_above_hull_meV_per_atom": 96, "magnetic_order": "none"}, "notes_on_the_results": {"notes": ["The free electrons' plasma energy is 4.59 eV (4.8 across c and 4.2 along c). The plasmon is given for light polarised across c, where the crystal conducts best. That polarisation's ε₁ first rises through zero at 2.41 eV, but with an ε₂ of 12 that is too damped to count as a plasmon. The lowest zero that is sharp, or has little loss, is the plasmon at 16.37 eV.", "Up to 8 eV, the mean ε₂ of the transitions between bands has local peaks of 43 at 0.8 eV and 18 at 3.0 eV. For light polarised across c, the ε₂ of the transitions between bands is already over 1 at 0.3 eV, the lowest energy that is looked at, so no onset is given. A clear window, in which it stays under 1 just above the plasmon, is looked for only where the plasmon lies under 5 eV.", "At 633 nm, depending on the polarisation, it reflects 61% across c and 58% along c, a contrast of 2 points by the unrounded values.", "Between 0.5 and 5 eV, a small sphere of it in water absorbs with its most prominent peak at 2.60 eV, where its cross-section for each volume is 21 μm² per μm³ and ε is −3.0 + 10i for the polarisation that absorbs most. By 5 eV that cross-section has risen further, to 49. The sphere's plasmon needs ε₁ near −3.5 and a small ε₂.", "From 2.42 eV to 2.70 eV, ε₁ is negative for one polarisation and positive for another, and that is the widest of several such stretches. But to count as hyperbolic it has to be larger in size than ε₂ in both, and no such range is 0.05 eV wide. Within that stretch it comes nearest at 2.62 eV, where ε is 3.2 + 13i across c and −2.4 + 10i along c.", "The remaining notes are on the crystal's structure and ground state.", "Another structure of this formula, one from Alexandria in space group P4/mmm too but with its atoms arranged differently, lies 73 meV per atom below the crystal."]}, "run_times": {"this_property": ["r²SCAN single point with independent-particle optics (4 atoms, 726 k-points, 363-point k-mesh for the optics, 68 bands, k·p interpolation between the k-points): 40 s on 4 vCPUs (Intel Xeon)."]}}